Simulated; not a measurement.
{"formula": "Cs2CuBrCl3", "space_group": "I4mm", "property": "a calculation that gave no result", "of": {"calculation": "magnetocrystalline anisotropy", "settings": {"functional": "r2SCAN", "self-consistent": false}}, "method": {"name": "magnetocrystalline anisotropy, for the crystal as relaxed in r²SCAN+U+rVV10 (U = 3 eV on Cu)", "program": "dft"}, "notes": ["The remaining notes are on the crystal's structure and ground state.", "In our tests on five chlorides and bromides, the gap in r²SCAN with a U was up to 1.5 eV too narrow.", "r²SCAN+U+rVV10 can choose the wrong magnetic order, or give one to a crystal that really has none."], "structure": {"cell": {"a": 5.144, "c": 16.367}, "sites": [["Cs", "2a", 0, 0, 0], ["Cs", "2a", 0, 0, 0.2771], ["Cu", "2a", 0, 0, 0.634], ["Br", "2a", 0, 0, 0.7831], ["Cl", "2a", 0, 0, 0.4948], ["Cl", "4b", 0, 0.5, 0.1365]], "relaxed_in": "r²SCAN+U+rVV10 (U = 3 eV on Cu)", "starting_structure": "a calculated one from the Materials Project"}, "ground_state": {"method": "r²SCAN+U+rVV10", "program": "dft", "energy_above_hull_meV_per_atom": 33, "magnetic_order": "antiferromagnetic"}, "notes_on_the_results": {"notes": ["The anisotropy is not settled, since r²SCAN loses the gap that the crystal has in its ground state; and since the spins' response to spin–orbit coupling could not be solved in second variation. The finest k-mesh has 90 points, with a smearing of 0.1 eV."]}, "run_times": {"this_calculation": ["r²SCAN single point with force-theorem magnetic anisotropy, stopped by an error (14 atoms, 36 k-points, spin-polarised): 55 s on 16 vCPUs (Intel Xeon).", "r²SCAN single point (14 atoms, 36 k-points, spin-polarised): 67 s on 4 vCPUs (Intel Xeon).", "r²SCAN single point (14 atoms, 90 k-points, spin-polarised): 41 s on 16 vCPUs (Intel Xeon).", "pymatgen, Ewald sums of magnetic dipoles: 1 s on 4 vCPUs (AMD EPYC).", "Together these used 30 vCPU-minutes."]}}